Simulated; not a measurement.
{"formula": "FeAlCrO4", "space_group": "C2/c", "property": "electronic permittivity and Born charges", "method": {"name": "HSE06 perturbation theory, with the ions held, on the structure from r²SCAN+U (U = 2.5 eV on Fe and 1 eV on Cr), in its magnetic order", "program": "dft", "known_error": "In our tests of HSE06 on 15 magnetic insulators, beside four in which it gave no value or didn't finish, the electronic permittivity was typically 6% from the measured one, and no crystal's mean error was much over 10%, except in two compounds of Eu, whose values were 20 and 51% too high."}, "notes": ["The indices and the reflectance, at normal incidence, hold well below the gap and above the vibrations, and the polarisability is by Clausius and Mossotti's relation. A single permittivity is a mean over directions, and the single index and the reflectance follow from the mean electronic permittivity. The principal indices are listed lowest first, and the birefringence is their spread.", "Tensors have x along a and y in the plane of a and b, and a Born tensor is that of the atom at its site's listed position, with a row for each direction of the field. An element's sites are numbered in the structure's order.", "The structure's stability wasn't tested in HSE06.", "The remaining notes are on the crystal's structure and ground state.", "In our tests on oxides, the gap in r²SCAN with a U missed measured ones by 0.5 eV on average, and was about as often too wide as too narrow.", "r²SCAN+U can choose the wrong magnetic order, or give one to a crystal that really has none.", "With a U, an order of the d orbitals can distort a crystal far more than it really does."], "values": {"electronic_permittivity": 4.09, "refractive_index": 2.02, "principal_refractive_indices": [1.96, 2.038, 2.066], "birefringence": 0.106, "reflectance_below_the_gap": 0.114, "electronic_polarisability_Å3_per_formula_unit": 8.57, "electronic_permittivity_tensor": [[4.23, 0, 0.12], [0, 4.15, 0], [0.12, 0, 3.88]], "born_charges_e": [{"site": "Fe", "mean": 2.53, "tensor": [[2.64, 0, 0.04], [0, 2.79, 0], [-0.1, 0, 2.15]]}, {"site": "Al", "mean": 3.07, "tensor": [[3.1, 0.37, -0.02], [0.4, 3.12, -0.46], [-0.14, -0.45, 2.99]]}, {"site": "Cr", "mean": 3.06, "tensor": [[3.18, 0.24, 0.62], [0.15, 3.0, 0.23], [0.63, 0.39, 2.99]]}, {"site": "O1", "mean": -2.19, "tensor": [[-2.39, -0.11, -0.05], [-0.12, -1.97, 0.1], [-0.04, 0.08, -2.21]]}, {"site": "O2", "mean": -2.14, "tensor": [[-2.07, 0.15, -0.27], [0.19, -2.49, 0.19], [-0.16, 0.05, -1.85]]}]}, "structure": {"cell": {"a": 8.212, "b": 8.219, "c": 5.785, "beta": 133.56}, "sites": [["Fe", "4e", 0, 0.3827, 0.25], ["Al", "4a", 0, 0, 0], ["Cr", "4c", 0.25, 0.25, 0], ["O", "8f", 0.004, 0.2309, 0.5265], ["O", "8f", 0.2136, 0.008, 0.9598]], "relaxed_in": "r²SCAN+U (U = 2.5 eV on Fe and 1 eV on Cr)", "starting_structure": "a calculated one from the Materials Project"}, "ground_state": {"method": "r²SCAN+U", "program": "dft", "energy_above_hull_meV_per_atom": 0, "magnetic_order": "ferrimagnetic"}, "notes_on_the_results": {"notes": ["The remaining notes are on the crystal's structure and ground state.", "The crystal's relaxation began in space group Imma with 14 atoms in the primitive cell, and didn't keep that symmetry."]}, "run_times": {"this_property": ["HSE06 single point (14 atoms, 3×3×3 k-mesh, spin-polarised): 77 s on 16 vCPUs (Intel Xeon).", "HSE06 DFPT permittivity and Born charges with their ground state (14 atoms, 3×3×3 k-mesh, further k-points of its own for the field's response, spin-polarised): 12 min on 16 vCPUs (Intel Xeon).", "Together these used 3.5 vCPU-hours."]}}